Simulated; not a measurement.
{"formula": "FeSi", "space_group": "P2_13", "property": "the electronic and static permittivities, Born charges and optical vibrations at Γ", "method": {"name": "the dielectric response, starting from the crystal as relaxed in r²SCAN+D3", "program": "our DFT code", "run_in": "r²SCAN+D3", "as_run": ["Our DFT code calculated the response to a field and the vibrations at Γ by perturbation theory in r²SCAN+D3, for the relaxed crystal."], "by_quantity": ["birefringence: r²SCAN+D3, of the electrons alone, at long wavelengths; in size", "refractive index: r²SCAN+D3, of the electrons alone, at long wavelengths"], "in_general": "Perturbation theory gives the electronic permittivity and, except in most magnets, the Born charges. Where it can't take the ground state's functional, another stands in. Harmonic vibrations give the ions' part. Against measurements, r²SCAN's electronic permittivity was typically 5% off (HSE06's 2%), at worst 31% high or 66% low, and the top frequency 3%. Across 120 crystals, r²SCAN's static permittivity was typically 4% off below 20, and 21% above. Our DFT code gives the electrons' response and force constants. A repeat uses VASP. Our own scripts take slopes where runs give only forces or Berry phases, impose symmetry and sum rules, find the modes, and apply Gonze and Lee's formulas.", "caveats": ["In our tests r²SCAN's ε∞ was 7% above measurement in GaAs, but 29% in Cu₂O, whose band edge has d states."]}, "notes": ["Our DFT code calculated the response to a field and the vibrations at Γ by perturbation theory in r²SCAN+D3, for the relaxed crystal."], "caution": "Some of these results are doubtful; see the notes after them.", "structure": {"cell": {"a": 4.383}, "sites": [["Fe", "4a", 0.1128, 0.1128, 0.1128], ["Si", "4a", 0.4086, 0.4086, 0.4086]], "relaxed_in": "r²SCAN+D3", "starting_structure": "a calculated one from the Materials Project"}, "values": {"electronic_permittivity": 31.82, "static_permittivity": 47.7, "refractive_index": 5.641, "birefringence": 0, "lowest_optical_vibration_at_Γ_in_cm⁻¹": 237, "highest_vibration_at_Γ_without_the_longitudinal_shift_in_cm⁻¹": 496, "highest_vibration_at_Γ_with_the_longitudinal_shift_in_cm⁻¹": 530}, "notes_on_the_results": {"notes": ["Electronic permittivity ε∞, with the ions held: 31.82. Well below the gap and above the vibrations, the mean gives a refractive index of 5.641. In r²SCAN+D3, whose gaps are usually too narrow, the least direct gap is only 0.34 eV, so the index and the figures that follow from it may be too large. In our tests r²SCAN's ε∞ was 7% above measurement in GaAs, but 29% in Cu₂O, whose band edge has d states.", "Born charges in e, as means over directions: Fe −4.30 (principal values −4.68, −4.68 and −3.54), Si +4.30 (principal values +4.05, +4.05 and +4.80).", "Static permittivity, with the ions free and the cell held: 47.7. Of the 15.9 that the ions add to the mean, 8.54 comes from the vibration at 371 cm⁻¹ (kinetic energy 52% Fe and 48% Si), 2.97 from that at 496 cm⁻¹ (82% Si and 18% Fe) and 2.85 from that at 270 cm⁻¹ (62% Fe and 38% Si). The polar vibrations' mean frequency, weighted by what each adds and taken over inverse squares, is 359 cm⁻¹.", "Optical vibrations at Γ, without the longitudinal shift, in cm⁻¹: 237 (×2), 267, 270* (×3), 322* (×3), 368 (×2), 371* (×3), 389* (×3), 429, 496* (×3). Those marked * are infrared-active. The lowest one's kinetic energy is 56% Fe and 44% Si, and the highest one's 82% Si and 18% Fe. With the field that a long polar wave brings, the highest frequency in any direction is 530 cm⁻¹, and that vibration's kinetic energy is 77% Si and 23% Fe."], "on_the_method": {"caveats": ["In r²SCAN+D3, whose gaps are usually too narrow, the least direct gap is only 0.34 eV, so the index and the figures that follow from it may be too large."]}}, "run_times": {"this_calculation": ["Our DFT code, r²SCAN+D3 DFPT Γ-point phonons, permittivity and Born charges with their ground state (8 atoms, 432 k-points, 432-point k-mesh for the field's response in a reduced basis): 3.1 min on 16 vCPUs (Intel Xeon)."]}}